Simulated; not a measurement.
{"formula": "YVB4", "space_group": "P6/mmm", "property": "plasma frequency and Fermi velocity", "method": {"name": "r²SCAN", "program": "The DFT code and BoltzTraP2 26.3.1", "known_error": "In our tests on 28 metals, its plasma frequencies missed the measured ones by 13% in the median and were mostly too high, most of all in the magnets Fe and FeSn, at 1.7 and 2.6 times the measured."}, "notes": ["BoltzTraP2 interpolated the bands from 637 irreducible k-points. The sums over the Fermi surface are at 300 K, without spin–orbit coupling. The plasma frequency is Drude's, unscreened. All electrons are taken to have one mean free path λ, which isn't calculated. Correlations that make electrons heavier are left out."], "caution": "The crystal's structure or ground state is in some doubt; see the notes after the results.", "values": {"plasma_frequency_eV": 3.99, "rms_fermi_velocity_1e5_m_per_s": 5.34, "resistivity_times_mean_free_path_1e-16_ohm_m2": 17.4, "lowest_plasma_frequency_eV": 2.89, "highest_plasma_frequency_eV": 4.44, "resistivity_times_mean_free_path_along_best_axis_1e-16_ohm_m2": 14.0, "resistivity_times_mean_free_path_along_worst_axis_1e-16_ohm_m2": 33.8}, "structure": {"cell": {"a": 3.086, "c": 7.023}, "sites": [["Y", "1a", 0, 0, 0], ["V", "1b", 0, 0, 0.5], ["B", "4h", "1/3", "2/3", 0.2859]], "relaxed_in": "r²SCAN", "starting_structure": "a calculated one from the Open Quantum Materials Database"}, "ground_state": {"method": "r²SCAN", "program": "dft", "energy_above_hull_meV_per_atom": 58, "magnetic_order": "none"}, "notes_on_the_results": {"notes": ["The plasma frequency is 4.44 eV in the ab plane and 2.89 along c, with a root mean square of 3.99. On their own k-mesh, these sums have 0.21 states per eV and atom at the Fermi level.", "The resistivity times λ is 14.0 × 10⁻¹⁶ Ω m² in the ab plane and 33.8 along c, with a harmonic mean of 17.4.", "The remaining notes are on the crystal's structure and ground state.", "The crystal lies 58 meV per atom above another structure of this formula, one from the Materials Project in space group Pbam."]}, "run_times": {"this_property": ["r²SCAN single point with band energies, 4 runs (6 atoms, 1,014 k-points): from 7 s (bands at 108 k-points) to 10 s (bands at 320 k-points) on 4 vCPUs (AMD EPYC), summing to 33 s.", "r²SCAN single point with band energies (6 atoms, 1,014 k-points, bands at 637 k-points): 6 s on 16 vCPUs (AMD EPYC).", "BoltzTraP2, band interpolation and Boltzmann transport, 3 runs (6 atoms, 3 bands): from 8 s (288 irreducible k-points) to 10 s (637 irreducible k-points) on 4 vCPUs (Intel Xeon), summing to 27 s.", "Together these used 5.6 vCPU-minutes."]}}